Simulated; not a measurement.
{"series": "Capture at the (-2/-3) level of Al_Zr in Hf₀.₅Zr₀.₅O₂ in hafnia's polar orthorhombic form, with Hf and Zr in alternate (001) planes, alone and with a neighbouring defect", "what_changes": "the neighbour", "about": "These values are gathered from the members' own records, and the series may have further members that aren't given here. A pair of members is compared in the methods that have both. The methods disagree on it if two put it in opposite orders, each by more than any stated margin, and it's otherwise too close to tell if one is within that margin. Signs are counted likewise. A percentage is null where the mean size is within the margin. Agreement between methods doesn't show that they're right.", "quantities": [{"quantity": "the level above the valence band, in eV", "methods_and_checks": ["DFT, in supercells of 120 to 224 sites, with the screened hybrid HSE06, r²SCAN with 1/ε∞ of exact exchange (DD-r²SCAN), the middle-range hybrid HISS and plain r²SCAN. Each has its own band edges and its own curves, along the line between the two charges' minima. A small v is a vacancy. HSE06's levels passed their lab check, missing 55 measured ones, mostly in Si, Ge and GaN, by 0.13 eV on average (10% of the gap), while HISS's and r²SCAN's failed it. HSE06's differences within a host missed by 0.14 eV, nearly their own mean size, its only three in oxides were about 0.4 eV too shallow, and no gate oxide or silicon nitride was checked."], "members": [{"member": "Al_Zr–v_O", "note": "It lies on site 1 of O's 4 kinds (1 Hf and 2 Zr at a mean 2.11 Å in the crystal). -2 is never the stable charge. Its own record has further notes. It's outside the gap in r²SCAN.", "HSE06": 5.3, "DD-r²SCAN": 5.79, "HISS": 6.14, "r²SCAN": 4.47}, {"member": "Al_Zr–C_O", "note": "It lies on site 3 of O's 4 kinds (2 Hf and 2 Zr at a mean 2.19 Å in the crystal). -2 is never the stable charge. Its own record has further notes.", "HSE06": 3.56, "DD-r²SCAN": 4.03, "HISS": 4.32, "r²SCAN": 2.83}, {"member": "Al_Zr–Mg_Hf", "note": "-2 is never the stable charge. Its own record has further notes.", "HSE06": 1.57, "DD-r²SCAN": 2.01, "HISS": 2.18, "r²SCAN": 0.83}, {"member": "Al_Zr–Si_Hf", "note": "Its own record has further notes. It's outside the gap in r²SCAN.", "HSE06": 5.28, "DD-r²SCAN": 5.88, "HISS": 6.12, "r²SCAN": 4.59}, {"member": "Al_Zr–Ti_Hf", "note": "Its own record has further notes.", "HSE06": 5.21, "DD-r²SCAN": 5.5, "HISS": 5.78, "r²SCAN": 4.32}, {"member": "Al_Zr–Sr_Hf", "note": "-2 is never the stable charge. Its own record has further notes.", "HSE06": 1.53, "DD-r²SCAN": 1.9, "HISS": 1.99, "r²SCAN": 0.88}, {"member": "Al_Zr–W_Hf", "HSE06": 5.1, "DD-r²SCAN": 5.55, "HISS": 5.95, "r²SCAN": 4.22}], "agreement": {"margin": 0.03, "all methods": {"on_each_member's_sign": {"agree": 7, "disagree": 0}, "on_each_pair's_order": {"agree": 18, "disagree": 2}}, "DD-r²SCAN against HSE06": {"on_each_member's_sign": {"agree": 7, "disagree": 0}, "on_each_pair's_order": {"agree": 19}, "mean_difference": 0.444, "mean_absolute_difference_as_percent_of_the_mean_size": 11.3, "mean_absolute_difference_in_changes_between_members_as_percent_of_their_mean_size": 5.9}, "HISS against HSE06": {"on_each_member's_sign": {"agree": 7, "disagree": 0}, "on_each_pair's_order": {"agree": 19}, "mean_difference": 0.704, "mean_absolute_difference_as_percent_of_the_mean_size": 17.9, "mean_absolute_difference_in_changes_between_members_as_percent_of_their_mean_size": 9.5}, "r²SCAN against HSE06": {"on_each_member's_sign": {"agree": 7, "disagree": 0}, "on_each_pair's_order": {"agree": 19}, "mean_difference": -0.773, "mean_absolute_difference_as_percent_of_the_mean_size": 19.6, "mean_absolute_difference_in_changes_between_members_as_percent_of_their_mean_size": 5.9}}}, {"quantity": "the mean of the two charges' relaxation energies, in eV", "methods_and_checks": ["DFT, in supercells of 120 to 224 sites, with the screened hybrid HSE06, r²SCAN with 1/ε∞ of exact exchange (DD-r²SCAN), the middle-range hybrid HISS and plain r²SCAN. Each has its own band edges and its own curves, along the line between the two charges' minima. A small v is a vacancy. These missed their lab check: 20 in HSE06, mostly in GaN, were too large by 0.17 eV on average (53% of their mean), as an offset and not a factor, though changes within a host were good to 28%."], "members": [{"member": "Al_Zr–v_O", "note": "It lies on site 1 of O's 4 kinds (1 Hf and 2 Zr at a mean 2.11 Å in the crystal). -2 is never the stable charge. Its own record has further notes. r²SCAN's rests on an extended curve.", "HSE06": 0.86, "DD-r²SCAN": 0.9, "HISS": 0.98, "r²SCAN": 0.73}, {"member": "Al_Zr–C_O", "note": "It lies on site 3 of O's 4 kinds (2 Hf and 2 Zr at a mean 2.19 Å in the crystal). -2 is never the stable charge. Its own record has further notes.", "HSE06": 1.06, "DD-r²SCAN": 1.08, "HISS": 1.13, "r²SCAN": 0.99}, {"member": "Al_Zr–Mg_Hf", "note": "-2 is never the stable charge. Its own record has further notes. HSE06's and r²SCAN's rest on an extended curve.", "HSE06": 1.54, "DD-r²SCAN": 1.61, "HISS": 1.74}, {"member": "Al_Zr–Si_Hf", "note": "Its own record has further notes.", "HSE06": 1.14, "DD-r²SCAN": 1.17, "r²SCAN": 0.89}, {"member": "Al_Zr–Ti_Hf", "note": "Its own record has further notes.", "DD-r²SCAN": 0.98, "HISS": 1.09, "r²SCAN": 0.67}, {"member": "Al_Zr–Sr_Hf", "note": "-2 is never the stable charge. Its own record has further notes. HISS's and r²SCAN's rest on an extended curve.", "HSE06": 1.55, "DD-r²SCAN": 1.62, "HISS": 1.9, "r²SCAN": 1.36}, {"member": "Al_Zr–W_Hf", "note": "HSE06's, DD-r²SCAN's, HISS's and r²SCAN's rest on an extended curve.", "HSE06": 1.12, "DD-r²SCAN": 1.17, "HISS": 1.22, "r²SCAN": 1.05}]}, {"quantity": "the classical barrier to capturing an electron, in eV, where the level is in the gap and the curves give one under 2.5", "methods_and_checks": ["DFT, in supercells of 120 to 224 sites, with the screened hybrid HSE06, r²SCAN with 1/ε∞ of exact exchange (DD-r²SCAN), the middle-range hybrid HISS and plain r²SCAN. Each has its own band edges and its own curves, along the line between the two charges' minima. A small v is a vacancy. These missed their lab check: half of 16 in HSE06 were 0.12 to 2.3 eV where the measured activation energy is under 0.09, so a high one doesn't show that the real capture is slow."], "members": [{"member": "Al_Zr–v_O", "note": "It lies on site 1 of O's 4 kinds (1 Hf and 2 Zr at a mean 2.11 Å in the crystal). -2 is never the stable charge. Its own record has further notes.", "DD-r²SCAN": 0.05}, {"member": "Al_Zr–C_O", "note": "It lies on site 3 of O's 4 kinds (2 Hf and 2 Zr at a mean 2.19 Å in the crystal). -2 is never the stable charge. Its own record has further notes."}, {"member": "Al_Zr–Mg_Hf", "note": "-2 is never the stable charge. Its own record has further notes."}, {"member": "Al_Zr–Si_Hf", "note": "Its own record has further notes."}, {"member": "Al_Zr–Ti_Hf", "note": "Its own record has further notes.", "HSE06": 0.07, "DD-r²SCAN": 0.0, "HISS": 0.03}, {"member": "Al_Zr–Sr_Hf", "note": "-2 is never the stable charge. Its own record has further notes."}, {"member": "Al_Zr–W_Hf", "note": "DD-r²SCAN's and r²SCAN's rest on an extended curve.", "HSE06": 0.08, "DD-r²SCAN": 0.03, "HISS": 0.09}]}, {"quantity": "the classical barrier to capturing a hole, in eV, where the level is in the gap and the curves give one under 2.5", "methods_and_checks": ["DFT, in supercells of 120 to 224 sites, with the screened hybrid HSE06, r²SCAN with 1/ε∞ of exact exchange (DD-r²SCAN), the middle-range hybrid HISS and plain r²SCAN. Each has its own band edges and its own curves, along the line between the two charges' minima. A small v is a vacancy. These missed their lab check: half of 16 in HSE06 were 0.12 to 2.3 eV where the measured activation energy is under 0.09, so a high one doesn't show that the real capture is slow."], "members": [{"member": "Al_Zr–v_O", "note": "It lies on site 1 of O's 4 kinds (1 Hf and 2 Zr at a mean 2.11 Å in the crystal). -2 is never the stable charge. Its own record has further notes. HSE06's is over 2.5."}, {"member": "Al_Zr–C_O", "note": "It lies on site 3 of O's 4 kinds (2 Hf and 2 Zr at a mean 2.19 Å in the crystal). -2 is never the stable charge. Its own record has further notes. DD-r²SCAN's rests on an extended curve."}, {"member": "Al_Zr–Mg_Hf", "note": "-2 is never the stable charge. Its own record has further notes. HSE06's, DD-r²SCAN's, HISS's and r²SCAN's rest on an extended curve.", "HSE06": 0.0, "DD-r²SCAN": 0.06, "HISS": 0.04, "r²SCAN": 0.03}, {"member": "Al_Zr–Si_Hf", "note": "Its own record has further notes. HSE06's is over 2.5."}, {"member": "Al_Zr–Ti_Hf", "note": "Its own record has further notes. HSE06's is over 2.5."}, {"member": "Al_Zr–Sr_Hf", "note": "-2 is never the stable charge. Its own record has further notes. HSE06's, DD-r²SCAN's, HISS's and r²SCAN's rest on an extended curve.", "HSE06": 0.0, "DD-r²SCAN": 0.02, "HISS": 0.0, "r²SCAN": 0.03}, {"member": "Al_Zr–W_Hf", "note": "HSE06's is over 2.5."}]}]}